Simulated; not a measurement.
{"formula": "NpGa3", "space_group": "Pm-3m", "property": "Bader charges", "method": {"name": "r²SCAN, with Bader's analysis of the density", "program": "our DFT code", "known_error": "In our tests on over 100 crystals, our DFT code's and VASP's mean charges of an element differed by 0.01 e in the median, and by about 0.3 e at most, in perchlorates, where our DFT code's match a calculation with all the electrons."}, "notes": ["A Bader charge is not an oxidation state: in a salt it's usually smaller, and in an alloy it also counts how the atoms share the space.", "Our own script averages the atoms' charges, and gives any maximum of the density on a bond between two like atoms of a non-metal or metalloid to those atoms.", "Electrons between the atoms, as in an electride, count as an atom's unless the density has a maximum there.", "The values leave out spin–orbit coupling.", "The remaining notes are on the crystal's structure and ground state.", "A real form can lie above another if it is made at high pressure or temperature. DFT can also misrank two forms, as r²SCAN puts rutile above anatase, and hcp Co above bcc.", "A partly filled 5f shell has several states in r²SCAN, and a calculation can end in one that is up to 0.1 eV per atom above the lowest, with another gap and another ranking of the magnetic orders. In our tests, r²SCAN's volumes for metals with moments on uranium, plutonium or americium ran from 6% too small to 15% too large.", "The ground state's moments on neptunium are the spins alone, without the orbital moments that spin–orbit coupling brings. The real moments on neptunium, and their order, may be quite different, and in many such metals they vanish.", "DFT can miss strong correlation in the 5f bands of neptunium, so the real states at the Fermi level may be quite different.", "r²SCAN can give a metal moments that are too large, or that the real one lacks, and can choose the wrong order."], "values": {"mean_charges_e": {"Np": 1.09, "Ga": -0.36}, "mean_basin_volumes_Å3": {"Np": 20.9, "Ga": 18.8}}, "structure": {"cell": {"a": 4.262}, "sites": [["Np", "1a", 0, 0, 0], ["Ga", "3c", 0, 0.5, 0.5]], "relaxed_in": "r²SCAN", "starting_structure": "a measured one from the Crystallography Open Database"}, "ground_state": {"method": "r²SCAN", "program": "our DFT code", "energy_above_hull_meV_per_atom": 57, "magnetic_order": "antiferromagnetic"}, "notes_on_the_results": {"notes": ["The remaining notes are on the crystal's structure and ground state.", "The crystal lies 57 meV per atom above another structure of this formula, one built by analogy in space group P6_3/mmc."]}, "run_times": {"this_property": ["Our DFT code, r²SCAN single point with Bader charges (8 atoms, 512 k-points, spin-polarised): 95 s on 4 vCPUs (AMD EPYC)."]}}